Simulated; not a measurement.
{"formula": "Ca2SiS4", "space_group": "Fddd", "property": "Bader charges", "method": {"name": "r²SCAN, with Bader's analysis of the density", "program": "our DFT code", "known_error": "In our tests on over 100 crystals, our DFT code's and VASP's mean charges of an element differed by 0.01 e in the median, and by about 0.3 e at most, in perchlorates, where our DFT code's match a calculation with all the electrons."}, "notes": ["A Bader charge is not an oxidation state: in a salt it's usually smaller, and in an alloy it also counts how the atoms share the space.", "Our own script averages the atoms' charges, and gives any maximum of the density on a bond between two like atoms of a non-metal or metalloid to those atoms.", "The remaining notes are on the crystal's structure and ground state.", "The gap in r²SCAN is typically 20 to 30% too narrow, by our tests."], "caution": "The crystal's structure or ground state is in some doubt; see the notes after the results.", "values": {"mean_charges_e": {"Ca": 1.55, "Si": 2.72, "S": -1.46}, "mean_basin_volumes_Å3": {"Ca": 14.5, "Si": 5.6, "S": 33.6}}, "structure": {"origin_choice": 2, "cell": {"a": 7.457, "b": 12.039, "c": 15.099}, "sites": [["Ca", "16f", 0.125, 0.4269, 0.125], ["Si", "8a", 0.125, 0.125, 0.125], ["S", "32h", 0.0384, 0.2646, 0.4497]], "relaxed_in": "r²SCAN", "starting_structure": "a calculated one from the Alexandria database"}, "ground_state": {"method": "r²SCAN", "program": "our DFT code", "energy_above_hull_meV_per_atom": 54, "magnetic_order": "none"}, "notes_on_the_results": {"notes": ["The remaining notes are on the crystal's structure and ground state.", "The crystal lies 54 meV per atom above another structure of this formula, one from the Materials Project in space group Pnma."]}, "run_times": {"this_property": ["Our DFT code, r²SCAN single point with Bader charges (14 atoms, 108 k-points): 23 s on 4 vCPUs (AMD EPYC)."]}}